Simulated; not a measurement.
{"formula": "Ca2P2O7·2H2O", "space_group": "P-1", "property": "orbital make-up of the electronic states", "method": {"name": "r²SCAN, with Löwdin's projections of the states", "program": "our DFT code", "known_error": "In our tests on 61 crystals, our DFT code and VASP agreed within 0.05 eV on a centre and 1 point on a share nine times in ten, but another choice of orbitals often changes a share by 10 to 60% of itself, and typically moves a centre by 0.1 eV, or by 0.3 for an early metal's d and 0.7 for a metal's p."}, "notes": ["Our DFT code projects the states on free atoms' orbitals, made orthogonal by Löwdin's method, and our own script averages over energy, so counts and shares are approximate.", "A shell's centre is the mean energy of the middle 80% of its filled states, over all its element's atoms, and its marks are the means around their 10% and 90% points. Its count includes its share of the bonds, so a formally empty shell has one too.", "What a shell has below the lowest energy that is counted, as in the 2s bands of N, O and F, is left out, so its count can be short.", "Energies are from the valence-band top, and states are counted down to −12 eV. A shell may have gaps between its marks, so its centre is a mean and needn't be a level. Weight in a distant band can pull a mark far out, and the centre too.", "The shares of the highest filled and the lowest empty state are means over any states that are degenerate with them. Those within 0.3 eV can differ, since a flatter band nearby can outweigh that state.", "The empty d shell of Ca is projected on for the shares, and not for the counts.", "The d shell of Ca is wide enough to take in part of the neighbours' states, so its weight in the filled states can be too high.", "The remaining notes are on the crystal's structure and ground state.", "The gap in r²SCAN is typically 20 to 30% too narrow, by our tests."], "caution": "Some of these results are doubtful; see the notes after them.", "structure": {"cell": {"a": 6.679, "b": 7.322, "c": 8.213, "alpha": 85.09, "beta": 77.26, "gamma": 72.56}, "sites": [["Ca", "2i", 0.1905, 0.2523, 0.0057], ["Ca", "2i", 0.2384, 0.6404, 0.2565], ["H", "2i", 0.1646, 0.2729, 0.5224], ["H", "2i", 0.1919, 0.0893, 0.6356], ["H", "2i", 0.1735, 0.0533, 0.3544], ["H", "2i", 0.3995, 0.9863, 0.2432], ["P", "2i", 0.2406, 0.5078, 0.6864], ["P", "2i", 0.3334, 0.7879, 0.8534], ["O", "2i", 0.0222, 0.5118, 0.7992], ["O", "2i", 0.101, 0.1673, 0.5615], ["O", "2i", 0.1588, 0.7605, -0.0008], ["O", "2i", 0.2483, 0.9996, 0.2444], ["O", "2i", 0.248, 0.4783, 0.5061], ["O", "2i", 0.2762, 0.7165, 0.6919], ["O", "2i", 0.3221, 0.9975, 0.8152], ["O", "2i", 0.4108, 0.3627, 0.7637], ["O", "2i", 0.4427, 0.3306, 0.1296]], "relaxed_in": "r²SCAN", "starting_structure": "a measured one from the Crystallography Open Database"}, "values": {"filled_shells": {"H 1s": {"electrons_per_atom": 0.4, "centre_eV": -6.6, "lower_mark_eV": -7.3, "upper_mark_eV": -3.9}, "P 3p": {"electrons_per_atom": 1.1, "centre_eV": -4.82, "lower_mark_eV": -8.1, "upper_mark_eV": -2.4}, "O 2p": {"electrons_per_atom": 5.1, "centre_eV": -2.7, "lower_mark_eV": -6.3, "upper_mark_eV": -0.5}}, "shares_within_0.3_eV_of_the_valence_band_top_percent": {"O 2p": 97, "Ca 3d": 2, "the rest": 1}, "shares_within_0.3_eV_of_the_conduction_band_bottom_percent": {"H 1s": 19, "Ca 3d": 4, "O 2p": 3, "P 3p": 1, "the rest": 73}, "shares_of_the_highest_filled_state_percent": {"O 2p": 98, "the rest": 1}, "shares_of_the_lowest_empty_state_percent": {"H 1s": 18, "Ca 3d": 3, "O 2p": 2, "P 3p": 1, "the rest": 77}}, "ground_state": {"method": "r²SCAN", "program": "our DFT code", "energy_above_hull_meV_per_atom": 6, "magnetic_order": "none"}, "notes_on_the_results": {"notes": ["The rest of the states lies in shells that aren't named, such as most elements' outer s, or in no orbital, as between the atoms. At the conduction-band bottom it is so large that the named shells are a poor description. Most metals' empty p shells aren't projected on, so their neighbours' counts and shares take in part of that weight."]}, "run_times": {"this_property": ["Our DFT code, r²SCAN single point with density of states, 2 runs (34 atoms, 48 k-points, 504-point k-mesh for the density of states): 76 to 99 s each on 16 vCPUs (AMD EPYC).", "Of these, the runs added for the analysis of the shells (methods run: r²SCAN) used 20 vCPU-minutes.", "Of these, the runs added for the analysis of the band edges (methods run: r²SCAN) used 26 vCPU-minutes.", "A calculation may also rest on runs that weren't added for it."]}}